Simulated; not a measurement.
{"material": "amorphous Ge₃₄Te₆₆", "family": "selector and phase-change alloys", "design": {"base": "Te", "second": "Ge", "second_percent": 34, "third": null, "third_percent": 0, "fourth": null, "fourth_percent": 0}, "nominal_atomic_percent": {"Ge": 34.0, "Te": 66.0}, "method": "One cell of this glass, which learned potentials quenched from the melt and DFT then relaxed. One cell's values scatter about the glass's. The melts were cooled under a load, which was chosen to bring six trial glasses near their measured densities. So fast a quench leaves more disorder than a real glass has, and the composition may really crystallise or unmix. VASP then calculated the cells in r²SCAN+rVV10 at one k-point, without spin. A cell counts as relaxed if no force is over 0.15 eV/Å. A learned potential proposes how the ions follow a strain or a field, and directions in which it slides are pinned. That can leave one cell's modulus a fifth too high. The moduli are Voigt's averages, an upper bound. Neighbours are counted within 0.4 Å of the sum of their covalent radii but not across four-membered rings, and their means are over the atoms. The mean bond length averages each kind of bond's median. The formation energy is from the elements' crystals and molecules, whose runs had their own cutoff and k-meshes, with no correction. The electrons' responses are plain r²SCAN's. The spectrum is of independent electrons on a finer mesh, with the empty bands raised by HSE06's shift. Tauc's line is fitted where α is 100,000 to 400,000 per cm. The index is at 1550 nm, from that spectrum alone. The index leaves out the defects' absorption, below the Tauc gap or under 0.25 eV in r²SCAN. A nearly gapless cell's index can be a fifth from the others'.", "check_against_measurements": {"summary": "Against measurements on chalcogenide films and glasses, this method's mean error, and its root-mean-square error in a change, were: density 3% low and 4% (32 cases, and 1 with no value); Young's modulus 14% low and 20% (32 cases); index 7% high and 11% (18 cases); dielectric constant κ 4% high and 24% (8 cases, and 2 with no value); Tauc gap 22% low and 29% (27 cases). Over amorphous materials of all sorts, they were 1% high and 2% for 50 bond lengths, and 1% high and 13% for 53 coordination numbers. Between like materials the Tauc gap did no better than predicting no change. There were too few cases to judge dielectric constant κ. No formation energy or thermal conductivity was compared.", "properties": {"density": {"bar": "met", "least_change_taken_as_resolved": "10%"}, "Young's modulus": {"bar": "missed, with an error in a change of 20%, against a bar of 13% and 44% for predicting no change", "least_change_taken_as_resolved": "22%"}, "refractive index": {"bar": "missed, with an error in a change of 11%, against a bar of 3.5% and 22% for predicting no change", "least_change_taken_as_resolved": "13%"}, "mean bond length": {"bar": "missed, with an error in a change of 2.7% among films, against a bar of 2% and 22% for predicting no change", "least_change_taken_as_resolved": "4%"}, "mean coordination number": {"bar": "missed, with an error in a change of 13% (15% among films), against a bar of 10% and 69% for predicting no change", "least_change_taken_as_resolved": "17%"}}, "failed": {"Tauc gap, between like materials": "an error in a change of 29%, against a bar of 9% and 24% for predicting no change"}}, "atoms_in_the_cell": {"Ge": 34, "Te": 66}, "density_g_per_cm3": 5.422, "youngs_modulus_gpa": 20.355, "mean_coordination": 2.66, "mean_bond_length_angstrom": 2.667, "formation_energy_ev_per_atom": 0.058, "bulk_modulus_gpa": 17.25, "shear_modulus_gpa": 7.809, "failures": [], "structure_from_the_learned_potential": {"cubic_cell_side_angstrom": 14.835, "positions_angstrom": {"Ge": [[8.554, 1.765, 14.504], [6.829, 9.868, 12.314], [1.432, 4.548, 4.528], [8.76, 7.099, 10.139], [14.668, 1.471, 2.809], [3.138, 12.689, 5.562], [4.439, 6.834, 5.09], [1.158, 4.598, 12.576], [6.873, 7.116, 5.481], [6.325, 10.054, 8.619], [9.685, 4.815, 7.119], [13.706, 12.318, 2.059], [8.408, 6.358, 13.869], [0.48, 0.413, 7.955], [2.149, 10.083, 0.128], [12.483, 9.282, 4.33], [5.693, 9.7, 14.46], [6.34, 6.332, 1.914], [11.596, 0.344, 9.676], [9.931, 2.074, 8.974], [12.308, 4.715, 4.489], [14.111, 6.782, 10.023], [14.143, 11.653, 8.88], [6.427, 2.413, 1.023], [10.581, 12.121, 3.984], [14.226, 11.518, 13.333], [13.73, 12.693, 5.848], [4.068, 1.762, 4.505], [14.451, 0.269, 14.351], [4.047, 2.115, 9.198], [4.462, 2.44, 13.006], [13.906, 7.217, 13.699], [7.165, 0.452, 10.797], [3.079, 10.106, 11.08]], "Te": [[2.071, 11.996, 13.082], [0.046, 10.689, 4.3], [3.464, 4.691, 6.209], [6.18, 11.439, 6.433], [5.537, 1.166, 7.263], [12.763, 0.597, 7.354], [8.308, 5.97, 3.638], [13.534, 0.92, 11.343], [4.604, 0.78, 0.303], [1.084, 5.823, 14.831], [0.857, 6.925, 7.964], [5.18, 11.94, 0.846], [0.644, 8.239, 11.688], [9.856, 3.69, 13.235], [4.514, 8.127, 8.607], [7.592, 8.443, 0.9], [1.077, 14.136, 1.683], [10.925, 6.574, 5.695], [13.166, 2.319, 0.609], [0.518, 13.851, 10.244], [8.138, 13.976, 8.715], [1.56, 2.687, 8.618], [12.482, 13.172, 14.391], [14.237, 3.615, 5.89], [10.398, 0.524, 1.086], [5.615, 11.56, 10.705], [11.217, 10.948, 6.195], [2.174, 2.986, 2.548], [3.903, 6.885, 2.583], [7.564, 9.537, 4.893], [5.907, 4.732, 14.683], [1.135, 14.572, 5.501], [8.443, 14.487, 12.911], [13.29, 5.94, 2.417], [11.184, 4.389, 9.19], [3.259, 8.874, 6.182], [13.848, 8.929, 7.268], [11.978, 8.06, 9.201], [6.401, 7.438, 11.462], [1.783, 2.121, 12.825], [13.566, 4.715, 11.551], [2.61, 5.961, 10.856], [9.498, 2.331, 6.218], [10.334, 7.972, 12.433], [2.003, 11.254, 8.838], [7.934, 2.905, 10.512], [13.037, 10.65, 11.196], [8.215, 13.231, 4.105], [4.886, 4.335, 10.234], [14.421, 9.569, 0.392], [8.232, 13.484, 1.374], [0.631, 6.963, 3.856], [8.802, 9.467, 8.885], [9.308, 10.48, 12.878], [4.522, 0.347, 11.179], [3.095, 10.929, 2.378], [4.07, 13.637, 7.927], [7.305, 5.759, 7.69], [11.125, 10.407, 2.159], [6.514, 2.637, 3.586], [10.392, 12.861, 9.943], [10.735, 2.856, 3.648], [3.643, 8.163, 13.997], [10.2, 5.111, 0.782], [4.714, 14.024, 3.879], [12.418, 14.034, 3.784]]}}, "structure_relaxed_by_dft": {"cubic_cell_side_angstrom": 14.941, "positions_angstrom": {"Ge": [[8.572, 1.867, 14.675], [6.865, 9.961, 12.336], [1.425, 4.564, 4.615], [8.89, 7.164, 10.227], [14.683, 1.832, 2.65], [3.191, 12.698, 5.525], [4.409, 6.837, 5.186], [1.159, 4.654, 12.708], [6.835, 7.167, 5.513], [6.347, 10.101, 8.676], [9.726, 5.0, 7.195], [13.835, 12.278, 2.061], [8.495, 6.456, 13.991], [0.849, 0.119, 7.967], [2.25, 10.238, 0.16], [12.748, 9.231, 4.354], [5.752, 9.782, 14.486], [6.275, 6.47, 1.894], [11.761, 0.239, 9.529], [10.206, 2.134, 9.043], [12.405, 4.563, 4.562], [14.135, 6.839, 10.154], [14.161, 12.014, 9.199], [6.414, 2.495, 1.142], [10.754, 12.059, 4.033], [14.336, 11.548, 13.465], [13.954, 12.747, 5.753], [3.978, 1.633, 4.604], [14.737, 0.15, 14.577], [4.042, 2.141, 9.281], [4.501, 2.502, 13.143], [14.0, 7.3, 13.795], [7.266, 0.524, 10.815], [3.078, 10.267, 11.121]], "Te": [[2.048, 12.136, 13.217], [0.179, 10.694, 4.215], [3.474, 4.663, 6.289], [6.122, 11.505, 6.504], [5.411, 1.044, 7.325], [13.095, 0.426, 7.328], [8.247, 6.077, 3.594], [13.429, 0.98, 11.372], [4.551, 0.893, 0.385], [1.057, 5.909, 0.036], [0.809, 6.733, 8.115], [5.224, 12.172, 0.408], [0.647, 8.308, 11.764], [9.857, 3.768, 13.298], [4.499, 8.198, 8.758], [7.615, 8.556, 0.911], [1.02, 14.386, 2.003], [11.016, 6.555, 5.573], [13.407, 2.333, 0.247], [0.435, 14.064, 10.589], [8.176, 14.058, 8.759], [1.537, 2.571, 8.698], [12.679, 13.318, 14.486], [14.354, 3.527, 5.975], [10.507, 0.65, 1.101], [5.629, 11.67, 10.737], [11.395, 10.791, 6.202], [2.164, 3.119, 2.558], [3.886, 7.098, 2.682], [7.513, 9.607, 4.953], [5.889, 4.798, 14.793], [1.128, 14.551, 5.232], [8.549, 14.744, 12.983], [13.464, 5.565, 2.367], [11.434, 4.458, 9.101], [3.2, 8.849, 6.345], [14.079, 8.887, 7.278], [12.082, 8.089, 9.072], [6.513, 7.518, 11.514], [1.83, 2.183, 12.904], [13.603, 4.825, 11.805], [2.581, 6.058, 10.976], [9.283, 2.427, 6.461], [10.396, 8.095, 12.525], [1.874, 11.284, 8.913], [8.018, 2.974, 10.296], [13.106, 10.72, 11.329], [8.414, 13.202, 4.19], [4.88, 4.34, 10.348], [14.647, 9.613, 0.435], [8.398, 13.692, 1.499], [0.406, 6.899, 3.927], [8.841, 9.514, 8.906], [9.345, 10.606, 12.885], [4.617, 0.427, 11.294], [3.308, 11.374, 2.26], [3.8, 13.684, 8.068], [7.284, 5.811, 7.733], [11.34, 10.414, 2.143], [6.274, 2.887, 3.689], [10.431, 12.978, 9.986], [10.762, 2.553, 4.071], [3.674, 8.24, 14.176], [10.359, 5.185, 0.688], [4.913, 14.11, 4.0], [12.526, 13.995, 3.739]]}}, "run_times": ["melt and quench on a learned NEP in LAMMPS, and an anneal on PET-MAD-S 1.6, 6 runs (100 atoms): 736 to 865 s each on 4 vCPUs (Intel Xeon).", "r²SCAN+rVV10 relaxation in VASP, 6 runs (100 atoms): 643 to 1,820 s each on 16 vCPUs (AMD EPYC, Intel Xeon).", "r²SCAN response to a field in VASP, with no result: 67 s on 16 vCPUs (Intel Xeon).", "r²SCAN+rVV10 elastic constants in VASP, 6 runs (100 atoms): 756 to 1,732 s each on 16 vCPUs (AMD EPYC, Intel Xeon).", "HSE06 levels in VASP, 4 runs (100 atoms): 233 to 349 s each on 16 vCPUs (AMD EPYC, Intel Xeon).", "r²SCAN optical spectrum in VASP, 4 runs (100 atoms): 452 to 782 s each on 16 vCPUs (AMD EPYC, Intel Xeon).", "r²SCAN response to a field in VASP, 3 runs (100 atoms): 1,940 to 3,741 s each on 16 vCPUs (AMD EPYC, Intel Xeon).", "r²SCAN+rVV10 force constants in VASP, 3 runs (100 atoms): 490 to 824 s each on 16 vCPUs (AMD EPYC, Intel Xeon)."]}